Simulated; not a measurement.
{"formula": "BaCuSi4O10", "space_group": "P4/ncc", "property": "Raman spectrum", "method": {"name": "harmonic modes at Γ, from force constants by displacements in r²SCAN, and Raman tensors by perturbation theory in PBEsol, with Placzek's formula for a powder's areas at 532 nm and 300 K, off resonance", "program": "The DFT code, with our own scripts for the modes, their symmetries and their areas", "known_error": "In our tests on 11 magnets with a gap, ten of them with a U, half of 62 measured Raman lines were met within 1.2%, and nine in ten within 3.8%."}, "notes": ["Strongest means of largest area. Widths aren't calculated, and a narrow line may stand taller.", "At third order the DFT code takes a magnet only in a GGA without a U, whose gap is usually far too narrow, and the response may then be several times too large. So the lines' areas, the permittivity and any longitudinal frequency are unsettled, and nothing that rests on them counts as a value.", "Only a few kinds of bond are examined in naming a mode's motion, so it may also stretch others.", "Scattering by magnons is left out.", "The remaining notes are on the crystal's structure and ground state.", "r²SCAN can choose the wrong magnetic order, or give one to a crystal that really has none."], "caution": "Some of these results are doubtful; see the notes after them.", "values": {"lines_allowed_by_symmetry": 59, "strongest_line_cm-1": null, "strongest_line_percent_of_area": null, "strongest_line_efficiency_1e-9_per_cm_per_sr": null, "total_efficiency_1e-9_per_cm_per_sr": null, "lines": [{"frequency_cm-1": 31, "symmetry": "Eg", "area_percent_of_strongest": null, "kinetic_energy_and_motion": "O 45%, Si 26%, Ba 19%"}, {"frequency_cm-1": 33, "symmetry": "B2g", "area_percent_of_strongest": null, "kinetic_energy_and_motion": "O 99%"}, {"frequency_cm-1": 52, "symmetry": "B1g", "area_percent_of_strongest": null, "kinetic_energy_and_motion": "O 60%, Ba 27%"}, {"frequency_cm-1": 60, "symmetry": "Eg", "area_percent_of_strongest": null, "kinetic_energy_and_motion": "Ba 45%, O 37%, Si 17%"}, {"frequency_cm-1": 87, "symmetry": "Eg", "area_percent_of_strongest": null, "kinetic_energy_and_motion": "O 43%, Ba 31%, Si 16%"}, {"frequency_cm-1": 95, "symmetry": "Eg", "area_percent_of_strongest": null, "kinetic_energy_and_motion": "O 79%"}, {"frequency_cm-1": 96, "symmetry": "B2g", "area_percent_of_strongest": null, "kinetic_energy_and_motion": "Ba 80%, O 17%"}, {"frequency_cm-1": 98, "symmetry": "Eg", "area_percent_of_strongest": null, "kinetic_energy_and_motion": "Ba 76%"}, {"frequency_cm-1": 106, "symmetry": "A1g", "area_percent_of_strongest": null, "kinetic_energy_and_motion": "O 64%, Si 26%"}, {"frequency_cm-1": 117, "symmetry": "B1g", "area_percent_of_strongest": null, "kinetic_energy_and_motion": "O 58%, Ba 39%"}, {"frequency_cm-1": 122, "symmetry": "B1g", "area_percent_of_strongest": null, "kinetic_energy_and_motion": "O 57%, Ba 33%"}, {"frequency_cm-1": 133, "symmetry": "Eg", "area_percent_of_strongest": null, "kinetic_energy_and_motion": "O 40%, Cu 26%, Ba 17%"}, {"frequency_cm-1": 144, "symmetry": "B2g", "area_percent_of_strongest": null, "kinetic_energy_and_motion": "O 75%, Ba 17%"}, {"frequency_cm-1": 149, "symmetry": "A1g", "area_percent_of_strongest": null, "kinetic_energy_and_motion": "Cu 84%"}, {"frequency_cm-1": 220, "symmetry": "B1g", "area_percent_of_strongest": null, "kinetic_energy_and_motion": "O 52%, Si 47%"}, {"frequency_cm-1": 233, "symmetry": "Eg", "area_percent_of_strongest": null, "kinetic_energy_and_motion": "O 48%, Cu 35%, Si 17%"}, {"frequency_cm-1": 233, "symmetry": "A1g", "area_percent_of_strongest": null, "kinetic_energy_and_motion": "O 95%"}, {"frequency_cm-1": 246, "symmetry": "Eg", "area_percent_of_strongest": null, "kinetic_energy_and_motion": "O 53%, Cu 34%"}, {"frequency_cm-1": 287, "symmetry": "Eg", "area_percent_of_strongest": null, "kinetic_energy_and_motion": "O 94%"}, {"frequency_cm-1": 300, "symmetry": "Eg", "area_percent_of_strongest": null, "kinetic_energy_and_motion": "O 76%, Cu 18%"}, {"frequency_cm-1": 303, "symmetry": "B2g", "area_percent_of_strongest": null, "kinetic_energy_and_motion": "O 94%"}, {"frequency_cm-1": 318, "symmetry": "Eg", "area_percent_of_strongest": null, "kinetic_energy_and_motion": "O 89%"}, {"frequency_cm-1": 321, "symmetry": "B1g", "area_percent_of_strongest": null, "kinetic_energy_and_motion": "O 97%"}, {"frequency_cm-1": 325, "symmetry": "B2g", "area_percent_of_strongest": null, "kinetic_energy_and_motion": "Si 63%, O 37%"}, {"frequency_cm-1": 333, "symmetry": "Eg", "area_percent_of_strongest": null, "kinetic_energy_and_motion": "O 81%"}, {"frequency_cm-1": 345, "symmetry": "A1g", "area_percent_of_strongest": null, "kinetic_energy_and_motion": "O 90%"}, {"frequency_cm-1": 369, "symmetry": "B1g", "area_percent_of_strongest": null, "kinetic_energy_and_motion": "O 80%, Si 20%"}, {"frequency_cm-1": 373, "symmetry": "A1g", "area_percent_of_strongest": null, "kinetic_energy_and_motion": "O 67%, Si 32%"}, {"frequency_cm-1": 383, "symmetry": "B1g", "area_percent_of_strongest": null, "kinetic_energy_and_motion": "O 70%, Si 30%"}, {"frequency_cm-1": 388, "symmetry": "Eg", "area_percent_of_strongest": null, "kinetic_energy_and_motion": "O 80%"}, {"frequency_cm-1": 394, "symmetry": "B2g", "area_percent_of_strongest": null, "kinetic_energy_and_motion": "O 94%"}, {"frequency_cm-1": 415, "symmetry": "B2g", "area_percent_of_strongest": null, "kinetic_energy_and_motion": "O 99%"}, {"frequency_cm-1": 416, "symmetry": "Eg", "area_percent_of_strongest": null, "kinetic_energy_and_motion": "O 80%, Si 16%"}, {"frequency_cm-1": 419, "symmetry": "A1g", "area_percent_of_strongest": null, "kinetic_energy_and_motion": "O 65%, Si 34%"}, {"frequency_cm-1": 425, "symmetry": "Eg", "area_percent_of_strongest": null, "kinetic_energy_and_motion": "O 72%, Si 24%"}, {"frequency_cm-1": 441, "symmetry": "B1g", "area_percent_of_strongest": null, "kinetic_energy_and_motion": "O 71%, Si 29%"}, {"frequency_cm-1": 456, "symmetry": "A1g", "area_percent_of_strongest": null, "kinetic_energy_and_motion": "O 93%"}, {"frequency_cm-1": 463, "symmetry": "Eg", "area_percent_of_strongest": null, "kinetic_energy_and_motion": "O 65%, Si 29%"}, {"frequency_cm-1": 520, "symmetry": "Eg", "area_percent_of_strongest": null, "kinetic_energy_and_motion": "O 61%, Si 27%"}, {"frequency_cm-1": 553, "symmetry": "A1g", "area_percent_of_strongest": null, "kinetic_energy_and_motion": "O 58%, Si 42%"}, {"frequency_cm-1": 590, "symmetry": "Eg", "area_percent_of_strongest": null, "kinetic_energy_and_motion": "Si 60%, O 36%"}, {"frequency_cm-1": 653, "symmetry": "Eg", "area_percent_of_strongest": null, "kinetic_energy_and_motion": "Si 71%, O 28%"}, {"frequency_cm-1": 653, "symmetry": "B2g", "area_percent_of_strongest": null, "kinetic_energy_and_motion": "Si 75%, O 25%"}, {"frequency_cm-1": 752, "symmetry": "Eg", "area_percent_of_strongest": null, "kinetic_energy_and_motion": "Si 88%"}, {"frequency_cm-1": 752, "symmetry": "B1g", "area_percent_of_strongest": null, "kinetic_energy_and_motion": "Si 85%; stretches Si–O"}, {"frequency_cm-1": 764, "symmetry": "B2g", "area_percent_of_strongest": null, "kinetic_energy_and_motion": "Si 83%, O 17%; stretches Si–O"}, {"frequency_cm-1": 782, "symmetry": "A1g", "area_percent_of_strongest": null, "kinetic_energy_and_motion": "Si 83%, O 17%"}, {"frequency_cm-1": 970, "symmetry": "B1g", "area_percent_of_strongest": null, "kinetic_energy_and_motion": "O 71%, Si 29%; stretches Si–O"}, {"frequency_cm-1": 994, "symmetry": "B2g", "area_percent_of_strongest": null, "kinetic_energy_and_motion": "O 59%, Si 41%; stretches Si–O"}, {"frequency_cm-1": 1000, "symmetry": "Eg", "area_percent_of_strongest": null, "kinetic_energy_and_motion": "O 64%, Si 35%; stretches Si–O"}, {"frequency_cm-1": 1012, "symmetry": "Eg", "area_percent_of_strongest": null, "kinetic_energy_and_motion": "O 61%, Si 39%; stretches Si–O"}, {"frequency_cm-1": 1029, "symmetry": "A1g", "area_percent_of_strongest": null, "kinetic_energy_and_motion": "O 79%, Si 21%; stretches Si–O"}, {"frequency_cm-1": 1059, "symmetry": "Eg", "area_percent_of_strongest": null, "kinetic_energy_and_motion": "O 80%, Si 20%; stretches Si–O"}, {"frequency_cm-1": 1061, "symmetry": "B1g", "area_percent_of_strongest": null, "kinetic_energy_and_motion": "O 83%, Si 17%; stretches Si–O"}, {"frequency_cm-1": 1093, "symmetry": "A1g", "area_percent_of_strongest": null, "kinetic_energy_and_motion": "O 61%, Si 39%; stretches Si–O"}, {"frequency_cm-1": 1112, "symmetry": "Eg", "area_percent_of_strongest": null, "kinetic_energy_and_motion": "O 80%, Si 20%; stretches Si–O"}, {"frequency_cm-1": 1113, "symmetry": "B2g", "area_percent_of_strongest": null, "kinetic_energy_and_motion": "O 85%; stretches Si–O"}, {"frequency_cm-1": 1155, "symmetry": "B1g", "area_percent_of_strongest": null, "kinetic_energy_and_motion": "O 86%; stretches Si–O"}, {"frequency_cm-1": 1175, "symmetry": "Eg", "area_percent_of_strongest": null, "kinetic_energy_and_motion": "O 83%, Si 17%; stretches Si–O"}], "optical_modes_by_where_symmetry_allows_them": {"Raman": "11A1g + 12B1g + 11B2g + 25Eg", "infrared": "12A2u + 24Eu", "neither Raman nor infrared": "12A1u + 12A2g + 11B1u + 10B2u"}, "mean_electronic_permittivity_in_PBEsol": null}, "structure": {"origin_choice": 2, "cell": {"a": 7.452, "c": 16.291}, "sites": [["Ba", "4b", 0.75, 0.25, 0], ["Cu", "4c", 0.25, 0.25, 0.0954], ["Si", "16g", 0.016, 0.0629, 0.3455], ["O", "8f", 0.527, 0.473, 0.25], ["O", "16g", 0.0006, 0.2218, 0.8637], ["O", "16g", 0.0283, 0.1178, 0.0911]], "relaxed_in": "r²SCAN", "starting_structure": "a measured one from the Crystallography Open Database"}, "ground_state": {"method": "r²SCAN", "program": "dft", "energy_above_hull_meV_per_atom": 4, "magnetic_order": "ferromagnetic", "kind_of_order_is_decided_in_this_method": false}, "notes_on_the_results": {"notes": ["Its lines under 50 cm⁻¹ aren't counted among the strongest, in the shares or in the efficiencies. They lie close to the laser's own line, and their areas go nearly as the inverse square of an unsure frequency. As calculated, and in percent of the strongest line above 50 cm⁻¹, those areas are 27 at 31 and 9 at 33 cm⁻¹.", "By the unsettled areas, the line of largest area above 50 cm⁻¹, at 419 cm⁻¹ and of symmetry A1g, has an efficiency of 28.7 × 10⁻⁹ per cm and steradian, and 13% of the area of all the lines above 50 cm⁻¹. Together, they have 229 × 10⁻⁹ per cm and steradian.", "In the vibration at 419 cm⁻¹, with the largest move of an atom taken as 0.1 Å, the first-order changes of length include +0.01 to +0.05 Å for Si–O (1.59 to 1.64 Å long, and changing most at 1.64) and −0.09 to −0.06 Å for Ba–O (2.73 to 2.91 Å long, and changing most at 2.73).", "For the three strongest lines above 50 cm⁻¹ by the unsettled areas, the sites with at least 15% of the kinetic energy are: Si (34%), O3 (31%) and O2 (31%) in the A1g line at 419 cm⁻¹; Ba (33%), O1 (25%) and O2 (19%) in the B1g line at 122 cm⁻¹; Cu (26%), O3 (22%), Ba (17%) and Si (17%) in the Eg line at 133 cm⁻¹. An element's sites are numbered in the structure's order.", "With a least direct gap of only 1.99 eV in PBEsol, the Raman strengths are rough, and in our test a gap of 1.2 eV gave ZnO the wrong strongest line. They grow fast as a gap narrows, so any error in the gap shows in them, and a laser of 2.33 eV that is near the real gap, or above it, gives other strengths, by resonance.", "Its harmonic spectrum, by frozen waves, leaves it unsettled whether any mode is imaginary. The lowest came out at 10i cm⁻¹ at M.", "The remaining notes are on the crystal's structure and ground state.", "The magnetic order is undecided, since the lowest states are too close to rank with confidence.", "Without a U, the gap in r²SCAN of a compound with moments on an open d shell can be several times too narrow."]}, "run_times": {"this_property": ["r²SCAN finite-difference Γ-point phonons with their ground state (64 atoms, 16 k-points, spin-polarised): 14 min on 16 vCPUs (Intel Xeon).", "PBEsol single point, 2 runs (64 atoms, spin-polarised): 13 s (18 k-points) and 26 s (75 k-points) on 16 vCPUs (AMD EPYC).", "PBEsol DFPT Raman tensors and χ⁽²⁾ with their ground state (64 atoms, 18 k-points, 32-point k-mesh for the field's response in a reduced basis, spin-polarised): 17 min on 32 vCPUs (AMD EPYC).", "PBEsol single point with band energies, 2 runs (64 atoms, 75 k-points, spin-polarised): 36 s (bands at 14 k-points) and 39 s (bands at 16 k-points) on 16 vCPUs (AMD EPYC).", "Together these used 13 vCPU-hours."]}}